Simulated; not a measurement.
{"formula": "BaSr2Mn2Si4O14", "space_group": "C2", "property": "surface energy and band edges", "of": {"face": "(3 1 1)", "terminations": ["O, with O at 1.16 Å beneath it as cut", "2 O, with O at 0.20 Å and SiO at 0.69 Å beneath it as cut"]}, "method": {"name": "r²SCAN+U (U = 1.7 eV on Mn) on a slab", "program": "dft"}, "notes": ["The cut isn't flat, but goes round some atoms.", "The cut breaks 6.4 Sr–O (2.57 to 2.75 Å), 5.4 Ba–O (2.72 to 3.02 Å), 5.4 Mn–O (1.89 to 2.15 Å) and 1.1 Si–O (1.68 Å) bonds per nm², for the two new faces together.", "The slab's two sides differ, so its energy and stress are their means, and any pair of numbers is in the order of the terminations.", "With a U, the d or f electrons at a face may have several states, and no other was sought.", "The slab is bare and stoichiometric. A learned potential (PET-OMat) chose its cut.", "The remaining notes are on the crystal's structure and ground state.", "In our tests on oxides, the gap in r²SCAN with a U missed measured ones by 0.5 eV on average, and was about as often too wide as too narrow.", "r²SCAN+U can choose the wrong magnetic order, or give one to a crystal that really has none."], "caution": "Some of these results are doubtful; see the notes after them.", "structure": {"cell": {"a": 14.665, "b": 7.789, "c": 5.165, "beta": 93.33}, "sites": [["Ba", "2a", 0, 0.0032, 0], ["Sr", "4c", 0.2039, 0.3246, 0.9814], ["Mn", "2a", 0, 0.53, 0], ["Mn", "2b", 0, 0.3366, 0.5], ["Si", "4c", 0.1309, 0.6532, 0.462], ["Si", "4c", 0.1742, 0.0303, 0.5141], ["O", "4c", 0.0599, 0.3533, 0.1929], ["O", "4c", 0.0621, 0.7055, 0.221], ["O", "4c", 0.0966, 0.146, 0.6347], ["O", "4c", 0.099, 0.5141, 0.6688], ["O", "4c", 0.1623, 0.8306, 0.6236], ["O", "4c", 0.184, 0.0348, 0.2088], ["O", "4c", 0.2272, 0.5886, 0.3301]], "relaxed_in": "r²SCAN+U (U = 1.7 eV on Mn)", "starting_structure": "a measured one from the Crystallography Open Database", "slab": {"atoms": 138, "thickness_A": 18.9, "surface_cell": {"a": 9.35, "b": 10.0, "gamma": 89.1}}}, "values": {"mean_surface_energy_J_per_m2": null, "ionisation_energy_eV": null, "electron_affinity_eV": null}, "ground_state": {"method": "r²SCAN+U", "program": "dft", "energy_above_hull_meV_per_atom": 0, "magnetic_order": "ferromagnetic", "kind_of_order_is_decided_in_this_method": false}, "notes_on_the_results": {"notes": ["As cut, the slab has an electric field inside, from a polar cut or from charge that passes between its sides, and it wasn't relaxed. Another termination of this face needn't have one. Such a field tilts a slab's levels, and makes its energy depend on its thickness. So its figures are unreliable, and none is given as a value.", "The remaining notes are on the crystal's structure and ground state.", "The magnetic order is undecided, since the lowest states are too close to rank with confidence."], "on_the_method": {"known_error": "None applies, since it gives no value."}}, "run_times": {"this_property": ["The learned potential PET-OMat, first guess at the structure, which DFT may not use (23 atoms): 11 s on 4 vCPUs (AMD EPYC).", "The learned potential PET-OMat, screening and relaxations of candidate slabs, 6 runs: from 85 s (at most 96 atoms, 1 face) to 10 min (at most 96 atoms, 12 faces) on 16 vCPUs, summing to 38 min.", "r²SCAN+U single point, 34 runs (spin-polarised): from 16 s (23 atoms, 48 k-points) to 17 min (115 atoms, 44 k-points, cell with vacuum) on 16 vCPUs (AMD EPYC), summing to 2.8 h.", "r²SCAN+U single point, 6 runs (spin-polarised, cell with vacuum): from 12 min (115 atoms, 44 k-points) to 62 min (138 atoms, 44 k-points) on 32 vCPUs, summing to 2.4 h.", "r²SCAN+U relaxation in a fixed cell, 13 runs (spin-polarised): from 43 s (23 atoms, 56 k-points, 6 steps) to 18 min (115 atoms, 21 k-points, cell with vacuum, 8 steps) on 16 vCPUs (AMD EPYC), summing to 86 min.", "HSE06 single point with band energies (23 atoms, 30 k-points, bands at 3 k-points, spin-polarised): 90 s on 16 vCPUs (AMD EPYC).", "r²SCAN+U single point with band energies (23 atoms, 30 k-points, bands at 1 k-point, spin-polarised): 35 s on 4 vCPUs (AMD EPYC).", "r²SCAN+U single point with band energies, 2 runs (138 atoms, spin-polarised, cell with vacuum): 10 min (9 k-points, bands at 14 k-points) and 14 min (12 k-points, bands at 22 k-points) on 16 vCPUs (AMD EPYC).", "HSE06 single point, 2 runs (spin-polarised, cell with vacuum): 2.1 h (92 atoms, 4 k-points) and 3.0 h (69 atoms, 8 k-points) on 32 vCPUs (AMD EPYC).", "HSE06 single point, unfinished (92 atoms, 8 k-points, spin-polarised, cell with vacuum): 10 h on 32 vCPUs (AMD EPYC).", "Together these used 643 vCPU-hours.", "These runs were for 9 cuts of its faces together."]}}